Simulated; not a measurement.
{"formula": "Ba2GeSi3O10", "space_group": "P2_1", "property": "spin–orbit splittings at the band edges", "method": {"name": "r²SCAN with spin–orbit coupling", "program": "dft", "known_error": "In our tests on 11 semiconductors with no atom heavier than tellurium, r²SCAN's split-off energies were typically 5% under the measured ones (in Carrier and Wei, arXiv:cond-mat/0403409), while its gaps are usually too narrow, and its spin splittings have had only one test against measurement (Sakano et al., arXiv:1205.3005)."}, "notes": ["The bands, and so the gap, were made self-consistent with spin–orbit coupling, with no atom moved.", "Coordinates of k are in the reciprocal axes of the conventional cell.", "The remaining notes are on the crystal's structure and ground state.", "The gap in r²SCAN is typically 20 to 30% too narrow, by our tests."], "values": {"r²SCAN_gap_without_the_coupling_eV": 4.96, "r²SCAN_gap_with_the_coupling_eV": 4.96, "valence_top_at": "near k = (0.04, 0, −0.5)", "conduction_bottom_at": "Γ", "valence_spin_splitting_meV": 3, "valence_spin_splitting_coefficient_α_eV_Å": "under 0.05", "conduction_spin_splitting_meV": 0, "conduction_spin_splitting_coefficient_α_eV_Å": "under 0.05"}, "structure": {"cell": {"a": 4.652, "b": 13.674, "c": 7.772, "beta": 90.14}, "sites": [["Ba", "2a", 0.0354, 0, 0.0022], ["Ba", "2a", 0.4606, 0.9133, 0.4984], ["Ge", "2a", 0.3893, 0.6405, 0.2963], ["Si", "2a", 0.1136, 0.277, 0.8048], ["Si", "2a", 0.1163, 0.2742, 0.204], ["Si", "2a", 0.3828, 0.641, 0.7064], ["O", "2a", 0.0064, 0.8693, 0.7071], ["O", "2a", 0.0238, 0.8714, 0.2782], ["O", "2a", 0.0751, 0.6759, 0.1862], ["O", "2a", 0.0935, 0.6781, 0.8073], ["O", "2a", 0.2105, 0.2987, 0.0046], ["O", "2a", 0.2808, 0.6159, 0.5088], ["O", "2a", 0.407, 0.237, 0.3045], ["O", "2a", 0.4041, 0.248, 0.6961], ["O", "2a", 0.4826, 0.0355, 0.7904], ["O", "2a", 0.493, 0.0454, 0.2066]], "relaxed_in": "r²SCAN", "starting_structure": "a calculated one from the Materials Project"}, "ground_state": {"method": "r²SCAN", "program": "dft", "energy_above_hull_meV_per_atom": 17, "magnetic_order": "none"}, "notes_on_the_results": {"notes": ["Without the coupling, neither edge is a threefold level that lies clear of the other bands, so no split-off energy is given.", "Spins at the valence edge: the band's two branches lie 2.9 meV apart. The edge lies 0.056 Å⁻¹ from the zone-boundary point k = (0, 0, 0.5), where time reversal makes them meet, and under 1 meV higher than the band there. Near that point they have no splitting that is linear in k, or one with a coefficient under 0.05 eV Å. The fit gives about 0.027, which is too small to be resolved here.", "Spins at the conduction edge: the band's two branches lie within 1 meV of each other. Near Γ they have no splitting that is linear in k, or one with a coefficient under 0.05 eV Å."]}, "run_times": {"this_property": ["r²SCAN+SOC single point with band energies (32 atoms, 20 k-points, with a search for the band edges over many further k-points): 3.6 min on 16 vCPUs (AMD EPYC)."]}}